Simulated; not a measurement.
{"formula": "N3H13S2O8", "space_group": "C2/c", "property": "electric field gradients and quadrupole couplings", "method": {"name": "r²SCAN+rVV10", "program": "dft", "known_error": "In our tests on 74 crystals, 83 quadrupole couplings of various elements lay typically 10% from the measured ones, and within 25% four times in five, though small ones can be far off."}, "notes": ["The gradients are for atoms at rest. Vzz is the tensor's principal value of largest size. A coupling is the size of eQVzz/h, for the isotope's tabulated quadrupole moment Q (Stone, IAEA, INDC(NDS)-0833, 2021). A site's number counts its element's sites in the structure's order.", "Our tests had no ²H, and no ¹⁴N in a molecule. Where water or a CH₃, NH₃ or NH₄ group turns, a measured coupling is an average, and can be far smaller.", "The remaining notes are on the crystal's structure and ground state.", "In a crystal of molecules, the gap in r²SCAN+rVV10 was typically 35 to 45% narrower than by G₀W₀ in our tests."], "caution": "Some of these results are doubtful; see the notes after them.", "structure": {"cell": {"a": 15.307, "b": 5.698, "c": 9.961, "beta": 99.96}, "sites": [["N", "4e", 0, 0.2807, 0.25], ["N", "8f", 0.1937, 0.2928, 0.6468], ["H", "4a", 0, 0, 0], ["H", "8f", 0.0363, 0.3844, 0.324], ["H", "8f", 0.0445, 0.179, 0.2107], ["H", "8f", 0.1567, 0.3651, 0.561], ["H", "8f", 0.1875, 0.1126, 0.6422], ["H", "8f", 0.172, 0.3531, 0.7325], ["H", "8f", 0.2419, 0.1534, 0.3515], ["S", "8f", 0.1147, 0.2045, 0.9587], ["O", "8f", 0.0139, 0.1825, 0.9457], ["O", "8f", 0.1315, 0.4346, 0.8994], ["O", "8f", 0.1529, 0.1956, 0.1047], ["O", "8f", 0.1456, 0.0103, 0.8831]], "relaxed_in": "r²SCAN+rVV10", "starting_structure": "a calculated one from the Materials Project"}, "values": {"sites": {"N1": {"Vzz_1e21_V_per_m2": -0.45, "asymmetry": 0.75, "Vzz_axis": "at 89° to the line to its nearest atom, an H", "isotope": "14N", "quadrupole_coupling_size_MHz": 0.223, "highest_NQR_line_MHz": 0.209}, "N2": {"Vzz_1e21_V_per_m2": 0.25, "asymmetry": 0.94, "Vzz_axis": "at 32° to the line to its nearest atom, an H", "isotope": "14N", "quadrupole_coupling_size_MHz": 0.124, "highest_NQR_line_MHz": 0.122}, "H1": {"Vzz_1e21_V_per_m2": -0.38, "asymmetry": 0.95, "isotope": "2H", "quadrupole_coupling_size_MHz": 0.026, "highest_NQR_line_MHz": 0.026}, "H2": {"Vzz_1e21_V_per_m2": 2.84, "asymmetry": 0.01, "isotope": "2H", "quadrupole_coupling_size_MHz": 0.197, "highest_NQR_line_MHz": 0.148}, "H3": {"Vzz_1e21_V_per_m2": 3.16, "asymmetry": 0.01, "isotope": "2H", "quadrupole_coupling_size_MHz": 0.219, "highest_NQR_line_MHz": 0.164}, "H4": {"Vzz_1e21_V_per_m2": 2.98, "asymmetry": 0.01, "isotope": "2H", "quadrupole_coupling_size_MHz": 0.206, "highest_NQR_line_MHz": 0.155}, "H5": {"Vzz_1e21_V_per_m2": 2.76, "asymmetry": 0.02, "isotope": "2H", "quadrupole_coupling_size_MHz": 0.191, "highest_NQR_line_MHz": 0.144}, "H6": {"Vzz_1e21_V_per_m2": 2.9, "asymmetry": 0.01, "isotope": "2H", "quadrupole_coupling_size_MHz": 0.2, "highest_NQR_line_MHz": 0.151}, "H7": {"Vzz_1e21_V_per_m2": 2.85, "asymmetry": 0.03, "isotope": "2H", "quadrupole_coupling_size_MHz": 0.197, "highest_NQR_line_MHz": 0.149}, "S": {"Vzz_1e21_V_per_m2": 2.59, "asymmetry": 0.25, "isotope": "33S", "quadrupole_coupling_size_MHz": 4.34, "highest_NQR_line_MHz": 2.19}, "O1": {"Vzz_1e21_V_per_m2": 13.5, "asymmetry": 0.59, "isotope": "17O", "quadrupole_coupling_size_MHz": 8.37, "highest_NQR_line_MHz": 2.37}, "O2": {"Vzz_1e21_V_per_m2": 13.0, "asymmetry": 0.07, "isotope": "17O", "quadrupole_coupling_size_MHz": 8.03, "highest_NQR_line_MHz": 2.41}, "O3": {"Vzz_1e21_V_per_m2": 12.9, "asymmetry": 0.05, "isotope": "17O", "quadrupole_coupling_size_MHz": 8.0, "highest_NQR_line_MHz": 2.4}, "O4": {"Vzz_1e21_V_per_m2": 13.1, "asymmetry": 0.04, "isotope": "17O", "quadrupole_coupling_size_MHz": 8.14, "highest_NQR_line_MHz": 2.44}}}, "ground_state": {"method": "r²SCAN+rVV10", "program": "dft", "energy_above_hull_meV_per_atom": 0, "magnetic_order": "none"}, "notes_on_the_results": {"notes": ["By Löwdin's projections, N1's p orbital along the axis of Vzz holds 1.42 electrons, and the two across it 1.40 each on average; N2's p orbital along the axis of Vzz holds 1.41 electrons, and the two across it 1.41 each on average. These counts move charge from anions to cations, so they compare only between sites with like neighbours, and to about 0.03 electron. In our tests an imbalance of under 0.2 electron followed the gradient poorly.", "Where the asymmetry is near 1, Vzz's sign and axis say little."]}, "run_times": {"this_property": ["r²SCAN+rVV10 single point with electric field gradients (52 atoms, 108 k-points): 17 s on 16 vCPUs (Intel Xeon).", "r²SCAN+rVV10 single point (52 atoms, 108 k-points): 30 s on 16 vCPUs (Intel Xeon).", "Together these used 13 vCPU-minutes."]}}